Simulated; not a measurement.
{"formula": "ThCo2Si2", "space_group": "I4/mmm", "property": "electric field gradients and quadrupole couplings", "method": {"name": "r²SCAN", "program": "dft", "known_error": "In our tests on 74 crystals, none a known magnet or with a U, 83 quadrupole couplings lay typically 10% from the measured ones, but small ones can be far off, and in four salts with nearly degenerate d orbitals Fe's Mössbauer splittings were mostly 1.6 to 3 times too large."}, "notes": ["The gradients are for atoms at rest. Vzz is the tensor's principal value of largest size. A coupling is the size of eQVzz/h, for the isotope's tabulated quadrupole moment Q (Stone, IAEA, INDC(NDS)-0833, 2021).", "Spin–orbit coupling is left out, which can move the gradients at and beside Th. In our tests it moved some heavy elements' by next to nothing, and Bi's in Bi₂Se₃ by over half.", "We haven't compared a gradient at Th with measurement, so the known error doesn't cover it.", "The gradients are those of the magnetic state, whose order, uneven filling of the orbitals or slight distortion can give a site a gradient or an asymmetry that the structure's symmetry forbids. Where it makes a site's atoms differ, the largest is given. An NQR line leaves out the hyperfine field of that order, which would split it.", "The remaining notes are on the crystal's structure and ground state.", "r²SCAN can give a metal moments that are too large, or that the real one lacks, and can choose the wrong order."], "caution": "Some of these results are doubtful; see the notes after them.", "structure": {"cell": {"a": 4.062, "c": 9.482}, "sites": [["Th", "2a", 0, 0, 0], ["Co", "4d", 0, 0.5, 0.25], ["Si", "4e", 0, 0, 0.364]], "relaxed_in": "r²SCAN", "starting_structure": "a calculated one from the Materials Project"}, "values": {"sites": {"Th": {"Vzz_1e21_V_per_m2": -13.1, "asymmetry": 0.0, "isotope": "229Th", "quadrupole_coupling_size_MHz": 984, "highest_NQR_line_MHz": 295}, "Co": {"Vzz_1e21_V_per_m2": -2.91, "asymmetry": 0.0, "Vzz_axis": "along c", "isotope": "59Co", "quadrupole_coupling_size_MHz": 29.5, "highest_NQR_line_MHz": 6.33}, "Si": {"Vzz_1e21_V_per_m2": 2.94, "asymmetry": 0.0}}}, "ground_state": {"method": "r²SCAN", "program": "dft", "energy_above_hull_meV_per_atom": 0, "magnetic_order": "ferromagnetic"}, "notes_on_the_results": {"notes": ["By Löwdin's projections, Co's d orbitals hold 7.96 electrons, and dxy + dx²−y² − (dxz + dyz)/2 − dz² is −0.13, with z along the axis of Vzz. These counts move charge from anions to cations, so they compare only between sites with like neighbours, and to about 0.03 electron. A positive imbalance makes Vzz more positive, but uneven p orbitals, which aren't counted, often outweigh it.", "At Th and Si, a coarser mesh of k-points may change the gradient by up to a quarter, or by 0.04 × 10²¹ V/m² where it is small.", "The remaining notes are on the crystal's structure and ground state.", "Learned potentials relaxed some other structures of this formula and put them higher, and DFT didn't calculate them, so one may still be lower."]}, "run_times": {"this_property": ["r²SCAN single point with electric field gradients, 2 runs (5 atoms, spin-polarised): 24 s (3,087 k-points) and 31 s (4,800 k-points) on 16 vCPUs (AMD EPYC).", "r²SCAN single point (5 atoms, 1,152 k-points, spin-polarised): 39 s on 4 vCPUs (AMD EPYC).", "Together these used 17 vCPU-minutes."]}}